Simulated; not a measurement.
{"formula": "C14H14N2O6Sn", "space_group": "C2/c", "property": "relaxed structure and formation energy", "method": {"name": "r²SCAN+rVV10", "program": "dft", "known_error": "On molecular and organic crystals with hydrogen in our tests, none with a Hubbard U, it put 14 formation energies 0.1 eV per atom below their measured enthalpies, and made volumes 5% too small, on average. Its competing phases and elements may have used any of our builds. Put on one zero, their energies agreed within 0.13 meV per atom in nine of ten, but about one magnetic run in fifty ended in another state."}, "notes": ["The values with spin–orbit coupling rest on a further run, with no atom moved. All the others leave it out.", "The hull is built from a list of measured and predicted phases of these elements, in the same method. Most of those were relaxed by a learned potential and then loosely by DFT, which in a few left the potential's cell as it was.", "The formation energy leaves out zero-point energy, which matters with so much hydrogen.", "The cohesive energy is relative to free atoms, and not to free molecules.", "An organic compound can lie far above the hull and still keep, since its bonds change only over high barriers.", "The groups are judged by their atoms' distances, and leave out bonds to metals.", "A label such as H1 counts that element's sites, in the structure's order.", "Our list of phases has no other structure of this formula, so none was compared.", "In a crystal of molecules, the gap in r²SCAN+rVV10 was typically 35 to 45% narrower than by G₀W₀ in our tests."], "values": {"formation_energy_eV_per_atom": -0.375, "energy_above_hull_meV_per_atom": 212, "cohesive_energy_eV_per_atom": 4.99, "band_gap_eV": 3.39, "gap_is_direct": false, "least_direct_gap_eV": 3.41, "density_g_per_cm3": 1.96, "volume_Å3_per_atom": 9.75, "magnetic_order": "none", "formation_energy_with_spin_orbit_eV_per_atom": -0.374, "band_gap_with_spin_orbit_eV": 3.39, "least_direct_gap_with_spin_orbit_eV": 3.41, "covalent_groups_of_non_metals_per_formula_unit": {"C6H4NO3": 2, "CH3": 2}, "dimensions_of_bonding": 0, "is_polar": false, "nearest_neighbours_Å": {"H–O": 1.01, "H–C": 1.08, "C–O": 1.25, "N–C": 1.33, "Sn–C": 2.11}, "neighbours": {"N": "2 C at 1.33 and 1.34 Å (120° apart) and 1 Sn at 2.47 Å", "H1, H3, H4, H5, H6 and H7": "1 C at 1.08 to 1.09 Å", "H2": "1 O at 1.01 Å, facing 1 O at 1.59 Å (O–H···O 153°)", "Sn": "2 C at 2.11 Å, 2 O at 2.15 Å and 2 N at 2.47 Å", "C1 and C3": "1 H at 1.08 Å and 2 C at 1.38 to 1.40 Å (C–C–C 119 to 120°)", "C2": "1 O at 1.34 Å and 2 C at 1.40 Å", "C4": "3 H at 1.09 Å and 1 Sn at 2.11 Å", "C5": "1 N at 1.34 Å and 2 C at 1.40 and 1.48 Å", "C6": "2 O at 1.25 and 1.28 Å (123° apart) and 1 C at 1.48 Å", "C7": "1 H at 1.08 Å, 1 N at 1.33 Å and 1 C at 1.40 Å (N–C–C 121°)", "O1": "1 H at 1.01 Å and 1 C at 1.34 Å", "O2": "1 C at 1.28 Å and 1 Sn at 2.15 Å (C–O–Sn 123°)", "O3": "1 C at 1.25 Å"}, "lowest_mixture_of_other_formulas": [{"formula": "NH3·H2O", "space_group": "Pbca", "share_of_atoms": 0.378, "formation_energy_eV_per_atom": -0.675}, {"formula": "C", "share_of_atoms": 0.378}, {"formula": "H2O", "space_group": "R-3", "share_of_atoms": 0.162, "formation_energy_eV_per_atom": -1.067, "structure_is_from": "the Materials Project"}, {"formula": "SnO2", "space_group": "P4_2/mnm", "share_of_atoms": 0.081, "formation_energy_eV_per_atom": -1.953, "structure_is_from": "the Materials Project"}], "energy_above_that_mixture_meV_per_atom": 212}, "structure": {"cell": {"a": 9.101, "b": 13.156, "c": 12.755, "beta": 109.1}, "sites": [["N", "8f", 0.2008, 0.1197, 0.1759], ["H", "8f", 0.0474, 0.434, 0.5735], ["H", "8f", 0.0682, 0.1788, 0.8914], ["H", "8f", 0.1087, 0.1629, 0.4704], ["H", "8f", 0.1029, 0.4244, 0.3807], ["H", "8f", 0.1782, 0.0612, 0.4059], ["H", "8f", 0.1736, 0.0351, 0.6848], ["H", "8f", 0.2667, 0.184, 0.4183], ["Sn", "4e", 0, 0.1841, 0.25], ["C", "8f", 0.0513, 0.4192, 0.8991], ["C", "8f", 0.093, 0.319, 0.8857], ["C", "8f", 0.1356, 0.4974, 0.8747], ["C", "8f", 0.1585, 0.1429, 0.4064], ["C", "8f", 0.2192, 0.303, 0.8473], ["C", "8f", 0.2312, 0.3012, 0.1699], ["C", "8f", 0.2397, 0.0246, 0.1624], ["O", "8f", 0.014, 0.2408, 0.908], ["O", "8f", 0.1167, 0.3113, 0.2068], ["O", "8f", 0.1973, 0.125, 0.8522]], "relaxed_in": "r²SCAN+rVV10", "before_relaxation": {"source": "a measured one from the Crystallography Open Database", "space_group": "C2/c", "cell": {"a": 9.228, "b": 13.363, "c": 13.222, "beta": 107.78}, "sites": [["N", "8f", 0.2035, 0.1203, 0.18], ["H", "8f", 0.029, 0.43, 0.578], ["H", "8f", 0.061, 0.189, 0.898], ["H", "8f", 0.105, 0.16, 0.453], ["H", "8f", 0.111, 0.438, 0.378], ["H", "8f", 0.161, 0.072, 0.397], ["H", "8f", 0.189, 0.025, 0.687], ["H", "8f", 0.243, 0.175, 0.411], ["Sn", "4e", 0, 0.1841, 0.25], ["C", "8f", 0.0575, 0.4174, 0.8988], ["C", "8f", 0.0983, 0.3187, 0.8857], ["C", "8f", 0.1368, 0.4939, 0.8724], ["C", "8f", 0.148, 0.1426, 0.3992], ["C", "8f", 0.2198, 0.3036, 0.8456], ["C", "8f", 0.2286, 0.2991, 0.1715], ["C", "8f", 0.2432, 0.0274, 0.1668], ["O", "8f", 0.0206, 0.2426, 0.9105], ["O", "8f", 0.1157, 0.3072, 0.2088], ["O", "8f", 0.2041, 0.1282, 0.8507]]}}, "measured": ["Measured at 295 K: a = 9.228 Å, b = 13.363 Å, c = 13.222 Å and β = 107.78° (Tian et al., Acta Crystallographica E, 2005; COD 2207239). The relaxed volume is 7.0% smaller. In the measured cell, the relaxed fractional coordinates put every atom but H within 0.12 Å of its measured place, and every H within 0.25 Å. A measured place of H is often rough, above all where it was found with X-rays, which hardly see H and put it too near the atom that it is bonded to."], "notes_on_the_results": {"notes": ["DFT reaches this structure both by itself and after a learned potential has taken the relaxation's first steps. No distortion of lower symmetry was looked for, except any that an order of spins or orbitals brings, so the crystal may be unstable against one.", "Its volume ends 7% smaller than in the measured structure from which it began. The calculation leaves out thermal and zero-point expansion.", "The strongest bonds, judged by their lengths, form separate SnC₁₄O₆N₂H₁₄ groups, and the shortest contact between those is H–H at 2.27 Å. Between atoms other than H it is C–O at 3.24 Å.", "The formation energy is relative to N₂ molecules, H₂ molecules, grey Sn, graphite and O₂ molecules.", "No moments survive from a start with parallel spins.", "The band gap is indirect, from a point near k = (0.33, 0, 0) to the zone-boundary point k = (0.5, 0.5, 0). At their nearest, the two edges' k-points lie 0.27 Å⁻¹ apart. The least direct gap lies at a point near k = (0.48, 0.1, −0.08). Here k is in the reciprocal axes of the conventional cell."]}, "run_times": {"relaxation_and_ground_state": ["The learned potential PET-MAD, first guess at the structure, which DFT may not use (74 atoms): 38 s on 4 vCPUs (AMD EPYC).", "r²SCAN+rVV10 single point, 3 runs (74 atoms, 12 k-points): from 7 s to 11 s (spin-polarised) on 16 vCPUs (AMD EPYC), summing to 28 s.", "r²SCAN+rVV10 relaxation, 5 runs (74 atoms): from 11 s (12 k-points, 4 steps) to 40 s (12 k-points, 15 steps) on 16 vCPUs, summing to 2.0 min.", "r²SCAN+rVV10 single point with band energies, 3 runs (74 atoms, 12 k-points): from 9 s (bands at 11 k-points) to 21 s (bands at 54 k-points) on 16 vCPUs (AMD EPYC), summing to 50 s.", "r²SCAN+rVV10+SOC single point with band energies (74 atoms, 12 k-points, bands at 12 k-points): 25 s on 16 vCPUs (AMD EPYC).", "Together these used 61 vCPU-minutes."]}}